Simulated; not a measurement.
{"formula": "WRuB", "space_group": "C2/m", "property": "electric field gradients and quadrupole couplings", "method": {"name": "r²SCAN", "program": "dft", "known_error": "In our tests on 74 crystals, 83 quadrupole couplings of various elements lay typically 10% from the measured ones, and within 25% four times in five, though small ones can be far off."}, "notes": ["The gradients are for atoms at rest. Vzz is the tensor's principal value of largest size. A coupling is the size of eQVzz/h, for the isotope's tabulated quadrupole moment Q (Stone, IAEA, INDC(NDS)-0833, 2021).", "Spin–orbit coupling is left out, which can move the gradients at and beside W. In our tests it moved some heavy elements' by next to nothing, and Bi's in Bi₂Se₃ by over half.", "We haven't compared a gradient at W with measurement, so the known error doesn't cover it."], "caution": "Some of these results are doubtful; see the notes after them.", "structure": {"cell": {"a": 10.699, "b": 2.907, "c": 4.547, "beta": 101.23}, "sites": [["W", "4i", 0.1452, 0, 0.3232], ["Ru", "4i", 0.424, 0, 0.2186], ["B", "4i", 0.2328, 0, 0.8848]], "relaxed_in": "r²SCAN", "starting_structure": "a calculated one from the Alexandria database"}, "values": {"sites": {"W": {"Vzz_1e21_V_per_m2": -10.1, "asymmetry": 0.7}, "Ru": {"Vzz_1e21_V_per_m2": 5.01, "asymmetry": 0.9, "isotope": "101Ru", "quadrupole_coupling_size_MHz": 55.7, "highest_NQR_line_MHz": 15.0}, "B": {"Vzz_1e21_V_per_m2": 0.38, "asymmetry": 0.68, "Vzz_axis": "at 58° to its shortest bond (to B)", "isotope": "11B", "quadrupole_coupling_size_MHz": 0.373, "highest_NQR_line_MHz": 0.2}}}, "ground_state": {"method": "r²SCAN", "program": "dft", "energy_above_hull_meV_per_atom": 32, "magnetic_order": "none"}, "notes_on_the_results": {"notes": ["By Löwdin's projections, B's p orbital along the axis of Vzz holds 0.90 electrons, and the two across it 0.90 each on average. These counts move charge from anions to cations, so they compare only between sites with like neighbours, and to about 0.03 electron. In our tests an imbalance of under 0.2 electron followed the gradient poorly.", "At W and Ru, a coarser mesh of k-points may change the gradient by up to a quarter, or by 0.04 × 10²¹ V/m² where it is small.", "Where the asymmetry is near 1, Vzz's sign and axis say little."]}, "run_times": {"this_property": ["r²SCAN single point with electric field gradients, 2 runs (6 atoms): 11 s (3,000 k-points) and 14 s (6,048 k-points) on 16 vCPUs.", "r²SCAN single point (6 atoms, 1,440 k-points): 46 s on 4 vCPUs (Intel Xeon).", "Together these used 9.7 vCPU-minutes."]}}